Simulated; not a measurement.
{"formula": "BaPr2ZnS5", "space_group": "I4/mcm", "property": "Bader charges", "method": {"name": "r²SCAN, with Bader's analysis of the density", "program": "our DFT code", "known_error": "In our tests on ten compounds of lanthanides with 4f in the core, our DFT code's charge on the lanthanide was 0.03 to 0.08 e higher than VASP's, and no other element's differed by more."}, "notes": ["Sites are numbered by element in the order of the structure's list, and are given only where an element's atoms differ by 0.05 e or more.", "A Bader charge is not an oxidation state: in a salt it's usually smaller, and in an alloy it also counts how the atoms share the space.", "Our own script averages the atoms' charges, and gives any maximum of the density on a bond between two like atoms of a non-metal or metalloid to those atoms.", "The remaining notes are on the crystal's structure and ground state.", "Pr is calculated as trivalent, with its 4f electrons held in the core, so their moment and levels are left out. Its PAW file is pslibrary's, regenerated with an added f projector that was set by agreement with VASP.", "The gap in r²SCAN is typically 20 to 30% too narrow, by our tests."], "values": {"mean_charges_e": {"Ba": 1.54, "Pr": 1.96, "Zn": 0.94, "S": -1.28}, "charges_of_unlike_sites_e": {"S1": -1.33, "S2": -1.27}, "mean_basin_volumes_Å3": {"Ba": 26.5, "Pr": 19.1, "Zn": 12.3, "S": 27.7}}, "structure": {"cell": {"a": 7.947, "c": 13.659}, "sites": [["Ba", "4a", 0, 0, 0.25], ["Pr", "8h", 0.1621, 0.6621, 0], ["Zn", "4b", 0, 0.5, 0.25], ["S", "4c", 0, 0, 0], ["S", "16l", 0.1488, 0.6488, 0.3646]], "relaxed_in": "r²SCAN", "starting_structure": "a measured one from the Crystallography Open Database"}, "ground_state": {"method": "r²SCAN", "program": "our DFT code", "energy_above_hull_meV_per_atom": 5, "magnetic_order_without_4f_moments": "none"}, "run_times": {"this_property": ["Our DFT code, r²SCAN single point with Bader charges (18 atoms, 5×5×5 k-mesh): 22 s on 4 vCPUs (AMD EPYC)."]}}